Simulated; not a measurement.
{"formula": "LaYZn2Ga2", "space_group": "P-3m1", "property": "plasma frequency and Fermi velocity", "method": {"name": "r²SCAN", "program": "The DFT code and BoltzTraP2 26.3.1", "known_error": "In our tests on 28 metals, its plasma frequencies missed the measured ones by 13% in the median and were mostly too high, most of all in the magnets Fe and FeSn, at 1.7 and 2.6 times the measured."}, "notes": ["BoltzTraP2 interpolated the bands from 202 irreducible k-points. The sums over the Fermi surface are at 300 K, without spin–orbit coupling. The plasma frequency is Drude's, unscreened. All electrons are taken to have one mean free path λ, which isn't calculated. Correlations that make electrons heavier are left out."], "values": {"plasma_frequency_eV": 3.41, "rms_fermi_velocity_1e5_m_per_s": 4.57, "resistivity_times_mean_free_path_1e-16_ohm_m2": 22.1, "lowest_plasma_frequency_eV": 2.27, "highest_plasma_frequency_eV": 3.86, "resistivity_times_mean_free_path_along_best_axis_1e-16_ohm_m2": 18.8, "resistivity_times_mean_free_path_along_worst_axis_1e-16_ohm_m2": 34.0}, "structure": {"cell": {"a": 4.41, "c": 7.716}, "sites": [["La", "1a", 0, 0, 0], ["Y", "1b", 0, 0, 0.5], ["Zn", "2d", "1/3", "2/3", 0.2835], ["Ga", "2d", "1/3", "2/3", 0.7287]], "relaxed_in": "r²SCAN", "starting_structure": "a calculated one from the Alexandria database"}, "ground_state": {"method": "r²SCAN", "program": "dft", "energy_above_hull_meV_per_atom": 7, "magnetic_order": "none"}, "notes_on_the_results": {"notes": ["The plasma frequency is 3.86 eV in the ab plane and 2.27 along c, with a root mean square of 3.41. On their own k-mesh, these sums have 0.46 states per eV and atom at the Fermi level.", "The resistivity times λ is 18.8 × 10⁻¹⁶ Ω m² in the ab plane and 34.0 along c, with a harmonic mean of 22.1."]}, "run_times": {"this_property": ["r²SCAN single point with band energies, 2 runs (6 atoms, 375 k-points): 11 s (bands at 76 k-points) and 15 s (bands at 202 k-points) on 4 vCPUs (AMD EPYC).", "r²SCAN single point with band energies (6 atoms, 375 k-points, bands at 320 k-points): 9 s on 16 vCPUs (AMD EPYC).", "BoltzTraP2, band interpolation and Boltzmann transport, 2 runs (6 atoms, 5 bands): 5 s (76 irreducible k-points) and 5 s (202 irreducible k-points) on 4 vCPUs (AMD EPYC).", "Together these used 4.8 vCPU-minutes."]}}